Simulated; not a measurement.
{"formula": "MnPdRuO6", "space_group": "C2/c", "property": "refractive index and optical absorption", "method": {"name": "r²SCAN+U by independent particles, moved to HSE06's gap, without excitons, local fields, phonons or spin–orbit coupling", "program": "dft", "known_error": "We have no test on magnets, and in our tests on 54 other crystals with direct gaps over 1.2 eV, it missed the refractive index measured below the gap by 3% on average."}, "notes": ["The onsets share the error of HSE06's gap. In our tests on 44 magnetic insulators of 3d metals, HSE06 missed the measured gap, mostly an edge of absorption, by 0.7 eV on average, and was usually too wide.", "Coordinates of k are in the reciprocal axes of the conventional cell.", "The remaining notes are on the crystal's structure and ground state.", "r²SCAN+U can choose the wrong magnetic order, or give one to a crystal that really has none.", "With a U, an order of the d orbitals can distort a crystal far more than it really does."], "caution": "Some of these results are doubtful; see the notes after them.", "values": {"refractive_index_at_long_wavelengths": 3.18, "electronic_permittivity": 10.1, "refractive_index_at_589_nm": 3.77, "refractive_index_at_589_nm_by_polarisation": {"at 24° from c": 3.49, "along b": 3.91, "at 28° from a": 3.9}, "birefringence_at_long_wavelengths": 0.204, "birefringence_at_589_nm": 0.42, "abbe_number": null, "onset_of_direct_absorption_at_1_per_μm_eV": 1.68, "onset_above_band_gap_eV": 0.15, "onset_of_direct_absorption_at_10_per_μm_eV": 1.87, "direct_absorption_at_589_nm_per_μm": 21, "efficiency_of_an_ideal_solar_cell_0.5_μm_thick_by_direct_absorption_percent": 25.8}, "structure": {"cell": {"a": 5.107, "b": 8.531, "c": 8.714, "beta": 93.69}, "sites": [["Mn", "4a", 0, 0, 0], ["Pd", "4e", 0, 0.331, 0.25], ["Ru", "4e", 0, 0.6646, 0.25], ["O", "8f", 0.1416, 0.4971, 0.6292], ["O", "8f", 0.1565, 0.1705, 0.6262], ["O", "8f", 0.1676, 0.1659, 0.124]], "relaxed_in": "r²SCAN+U (U = 1.7 eV on Mn)", "starting_structure": "a calculated one from the Alexandria database"}, "ground_state": {"method": "r²SCAN+U", "program": "dft", "energy_above_hull_meV_per_atom": 98, "magnetic_order": "ferrimagnetic", "kind_of_order_is_decided_in_this_method": false}, "notes_on_the_results": {"notes": ["Every transition is moved up by 1.17 eV, which makes the least direct gap 1.66 eV, as in HSE06. The band gap in HSE06 is 1.53 eV, and without phonons nothing is absorbed between the two.", "The transition across r²SCAN+U's least direct gap, at a point near k = (0.61, 0, −0.05), is weak: its Kane energy 2|p|²/m is 0.08 eV, as a mean over polarisations. The first transition at that point whose mean Kane energy is 1 eV or more lies 2.23 eV higher.", "Some polarisation reaches 1 per μm at 1.66 eV, and at 1.77 eV all of them do, a spread of 0.11 eV. The first polarisation lies at 4° from c and the last at 18° from a, 80° apart.", "Up to 9 eV, the mean ε₂, smoothed by 0.1 eV, has peaks of 11 at 3.1 eV, 8.6 at 4.0 eV and 9.3 at 6.2 eV.", "Light of 589 nm lies above the direct gap, so the index there is the real part of a complex one, which we haven't tested and which can change fast with the wavelength. The mean index doesn't rise from 656 nm to 486, where it is 4.30 and 3.64, so it has no Abbe number.", "Sunlight (AM1.5G) offers 28.0 mA/cm² above the band gap of 1.53 eV, of which a film 500 nm thick on a mirror, with no reflection at its front, absorbs 22.9 by direct transitions. With only the radiative loss of a perfect absorber with that gap, a film's efficiency would be 25.8%. That is as uncertain as the absorption near the edge.", "The shift exceeds the gap that it corrects, so the strength of the absorption near the edge is uncertain. Where that absorption is strong, the index is uncertain too, even at long wavelengths. In a magnet one shift for all transitions is crude, and those within an ion's own shell, which colour many such crystals, are missing.", "HSE06 can hold up moments and open a false gap in a compound of a 4d or 5d metal that is really a metal, as many ruthenates and molybdates are.", "The remaining notes are on the crystal's structure and ground state.", "The crystal's relaxation began in space group P-31c with 18 atoms in the primitive cell, and didn't keep that symmetry.", "The magnetic order is undecided, since the states that were compared may fill their orbitals differently.", "The crystal has moments on Ru, which has no U, and in our tests on such compounds the gap in r²SCAN+U was typically a third of HSE06's.", "The ground state leaves out spin–orbit coupling, which is strong on Ru, and can change or remove the moments, and with them the order and any gap."]}, "run_times": {"this_property": ["HSE06 single point with band energies (18 atoms, 45 k-points, bands at 14 k-points, spin-polarised): 43 s on 16 vCPUs (AMD EPYC).", "r²SCAN+U single point with independent-particle optics (18 atoms, 216 k-points, 108-point k-mesh for the optics, 162 bands, k·p interpolation between the k-points, spin-polarised): 70 s on 16 vCPUs (AMD EPYC).", "r²SCAN+U single point with independent-particle optics (18 atoms, 216 k-points, 1 k-point for the optics, 51 empty bands, spin-polarised): 54 s on 16 vCPUs (AMD EPYC).", "Together these used 45 vCPU-minutes."]}}